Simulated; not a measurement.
{"formula": "Ca(OH)2", "space_group": "P-3m1", "property": "electronic permittivity and Born charges", "method": {"name": "HSE06 perturbation theory, with the ions held, on the structure from r²SCAN+rVV10", "program": "dft", "known_error": "In our tests of HSE06 on 19 crystals without moments, the electronic permittivity was typically 2% from the measured one, and at worst 35% too low, but no tested crystal was molecular or hydrogen-bonded."}, "notes": ["The indices and the reflectance, at normal incidence, hold well below the gap and above the vibrations, and the polarisability is by Clausius and Mossotti's relation. A single permittivity is a mean over directions, and the single index and the reflectance follow from the mean electronic permittivity. The principal indices are listed lowest first, and the birefringence is their spread.", "Tensors have x along a and y in the plane of a and b, and a Born tensor is that of the atom at its site's listed position, with a row for each direction of the field.", "The structure's stability wasn't tested in HSE06.", "The remaining notes are on the crystal's structure and ground state.", "The gap in r²SCAN+rVV10 is typically 20 to 30% too narrow, by our tests."], "values": {"electronic_permittivity": 2.49, "refractive_index": 1.58, "principal_refractive_indices": [1.549, 1.591, 1.591], "birefringence": 0.041, "reflectance_below_the_gap": 0.05, "electronic_polarisability_Å3_per_formula_unit": 4.15, "electronic_permittivity_tensor": [[2.53, 0, 0], [0, 2.53, 0], [0, 0, 2.4]], "born_charges_e": [{"site": "Ca", "mean": 2.26, "tensor": [[2.37, 0, 0], [0, 2.37, 0], [0, 0, 2.06]]}, {"site": "O", "mean": -1.5, "tensor": [[-1.58, 0, 0], [0, -1.58, 0], [0, 0, -1.33]]}, {"site": "H", "mean": 0.37, "tensor": [[0.4, 0, 0], [0, 0.4, 0], [0, 0, 0.3]]}]}, "measured": ["The measured refractive index is 1.547, for visible light polarised along c (quoted by Fleischer et al., U.S. Geological Survey Bulletin 1627, 1984).", "The measured refractive index is 1.574, for visible light polarised in the basal plane (quoted by Fleischer et al., U.S. Geological Survey Bulletin 1627, 1984).", "An index that is measured with visible or near-infrared light lies above its long-wavelength limit, and the more so the nearer the light is to the gap.", "Measured: refractive index 1.574 (at 589 nm).", "Measured: size of the birefringence 0.029 (portlandite, optically negative)."], "structure": {"cell": {"a": 3.568, "c": 4.761}, "sites": [["Ca", "1a", 0, 0, 0], ["O", "2d", "1/3", "2/3", 0.2403], ["H", "2d", "1/3", "2/3", 0.4426]], "relaxed_in": "r²SCAN+rVV10", "starting_structure": "a measured one from the Crystallography Open Database"}, "ground_state": {"method": "r²SCAN+rVV10", "program": "dft", "energy_above_hull_meV_per_atom": 0, "magnetic_order": "none"}, "run_times": {"this_property": ["HSE06 single point (5 atoms, 48 k-points): 5 s on 16 vCPUs (AMD EPYC).", "HSE06 DFPT permittivity and Born charges with their ground state (5 atoms, 48 k-points, further k-points of its own for the field's response): 7 s on 16 vCPUs (AMD EPYC).", "Together these used 3.2 vCPU-minutes."]}}